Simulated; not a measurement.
{"formula": "BaTiO3", "space_group": "Pm-3m", "property": "point defect", "of": {"defect": "Ti vacancy"}, "method": {"name": "r²SCAN supercell at one k-point, searched from several starting structures in PBEsol, corrected for its size, and set against HSE06's band edges", "program": "VASP 6.6.1, with our DFT code for the band edges and the permittivity, and pydefect 0.10.1 for the correction", "known_error": "This sort of defect wasn't checked systematically, but donors' levels deeper than 0.1 eV were 0.4 eV from measured ones on average, and anion vacancies' 0.6 eV; formation energies were 0.5 eV off for Schottky and Frenkel pairs, nearly all in halides, and a like calculation of neutral oxygen vacancies was 0.8 eV off."}, "notes": ["Charges from +2 to −4 were calculated, in a supercell of 60 atoms whose images lie 9.8 Å apart. There, at one mean-value k-point, away from Γ, VASP relaxed 36 defect structures with PBEsol, and then, with r²SCAN, the best at each charge that the defect held. A relaxation stops, often at its first step in the second functional, once it is predicted to gain under 4 meV more in the first or 8 meV in the second, and that gain is counted. One that runs out of steps may have up to 50 meV left. The size correction (after Kumagai and Oba) uses a static permittivity taken as over 200. In our DFT code's perturbation theory with r²SCAN a polar vibration is imaginary, at 226i cm⁻¹, so the crystal has no static permittivity of its own, and that vibration is taken as real and very soft.", "At a charge of −2 or above, the vacancy's holes can bond the anions around it in many ways. So further starting structures brought those anions together, or moved one towards the empty site. The most promising new structures, if any, were also relaxed in r²SCAN, and count where it finds them clearly lower. A still lower one isn't ruled out.", "Only the nearest neighbours are listed, so longer bonds may be left out.", "The remaining notes are on the crystal's structure and ground state.", "A measured crystal that otherwise matches it is reported with a distortion to a lower symmetry, which the calculated one lacks.", "The crystal lies 9 meV per atom above another structure of this formula, a measured one (COD 9016624) in space group R3m.", "A real form can lie above another if it is made at high pressure or temperature. DFT can also misrank two forms, as r²SCAN puts rutile above anatase, and hcp Co above bcc.", "The gap in r²SCAN is typically 20 to 30% too narrow, by our tests."], "caution": "Some of these results are doubtful; see the notes after them.", "values": {"stable_charges": null, "transition_levels": null, "formation_energy_with_fermi_level_at_valence_band_top_eV": null, "formation_energy_with_fermi_level_in_mid_gap_eV": null}, "structure": {"cell": {"a": 3.994}, "sites": [["Ba", "1a", 0, 0, 0], ["Ti", "1b", 0.5, 0.5, 0.5], ["O", "3c", 0, 0.5, 0.5]], "relaxed_in": "r²SCAN", "starting_structure": "a calculated one from the Materials Project"}, "ground_state": {"method": "r²SCAN", "program": "our DFT code", "energy_above_hull_meV_per_atom": 9, "magnetic_order": "none"}, "notes_on_the_results": {"notes": ["By its imaginary polar vibration the perfect crystal would distort at 0 K, and these numbers are for the undistorted form.", "In our DFT code's perturbation theory with r²SCAN a polar vibration at Γ is imaginary, at 226i cm⁻¹, so the crystal would distort, unless zero-point motion or heat holds it. The numbers below are for its undistorted form, and may include some of that distortion's gain. Any correction for the cell's size uses a stand-in for its permittivity. So they are printed only as calculated, and, whatever is said below, none counts as a value.", "The band edges are HSE06's, by our DFT code, 3.2 eV apart. Aligned by the mean electrostatic potential, HSE06's valence-band top lies 0.71 eV below r²SCAN's, and its conduction-band bottom 0.39 eV above r²SCAN's, whose gap is 2.12 eV with the supercell's settings. Unless it is said below, a deep level stays put while those edges move, so its depth changes by that edge's shift.", "The defect's levels aren't settled, since the perfect crystal itself gains by the distortion that the defect sets off.", "What follows is what came out all the same, and none of it is settled. Started from the distortion around one of the defect's states, the perfect supercell falls by 0.16 eV in PBEsol, and each state's energy may hold a gain of that kind. As the Fermi level rises through the gap, the defect's charge goes from +2 to +1, then −4. (+2/+1) lies 0.59 eV above the valence-band top and 2.63 eV below the conduction-band bottom. (+1/−4) lies 1.02 eV above the valence-band top and 2.20 eV below the conduction-band bottom. It takes more than one electron at once (negative U), and there the charge 0 lies 0.26 eV higher, −1 lies 0.46 eV higher, −2 lies 1.34 eV higher and −3 lies 0.60 eV higher with its hole self-trapped (and its self-interaction taken out).", "At a charge of −4, its 6 nearest O (at first 2.00 Å away) move about 0.2 Å outwards. At a charge of +1, with one unpaired electron and 89% of the atoms' spin on three O, one O atom nearby moves 1.7 Å, into the empty site, and then has 2 O at 1.37 Å. At a charge of +2, one O atom nearby moves 1.3 Å towards the site, and then has 2 O at 1.40 to 1.59 Å, while one other O atom moves 1.2 Å towards the site, and 4 atoms have between them formed 2 O–O bonds of 1.40 Å.", "Formation energy, not settled: 2.10 eV with the Fermi level in mid-gap (2.85 eV at the valence-band top and −4.35 eV at the conduction-band bottom), under the conditions of growth that favour the defect most, with a chemical potential, counted from the element at 0 K, of −8.76 eV for Ti, in equilibrium with O₂ gas at 1000 K and 1 bar and solid Ba₄Ti₃O₁₀ from the Materials Project. Under the conditions that favour it least, it costs 8.45 eV more. Where the energy is below zero, the defect would form until it had moved the Fermi level.", "At a charge of +1 the defect can capture an electron from the conduction-band bottom, which frees 1.94 eV. Its luminescence isn't settled, since its levels aren't, so these numbers are only for information. The atoms then move, by 2.1 amu^½ Å in mass-weighted distance, and give 1.11 eV to phonons, so the emission peaks at 0.84 eV. Of that relaxation, 0.38 eV is the correction for the cell's size, mostly for the ions' polarisation beyond it. The motion and its forces are only those within the cell. By the forces that set off that motion, the phonons' mean energy is 90 meV, and so the Huang–Rhys factor is 12. That makes the band 0.74 eV wide at half its height in the cold, and 0.77 eV at 300 K. The two states' parabolas cross 0.16 eV up, which is the classical barrier to capture without light. Any error in HSE06's gap passes into these energies. This capture is at the level (+1/0), 1.28 eV above the valence-band top and 1.94 eV below the conduction-band bottom. That isn't among the levels above, since the state at a charge of 0 misses being stable by 0.26 eV where it comes nearest. In that state, one O atom nearby moves 1.6 Å towards the site, and then has 2 O at 1.48 Å."]}, "run_times": {"this_property": ["Our DFT code, r²SCAN single point (5 atoms, 128 k-points): 5 s on 4 vCPUs (AMD EPYC).", "Our DFT code, HSE06 single point (5 atoms, 128 k-points): 6 s on 16 vCPUs (AMD EPYC).", "Our DFT code, r²SCAN single point with band energies (5 atoms, 250 k-points, bands at 4 k-points): 5 s on 4 vCPUs (AMD EPYC).", "Our DFT code, r²SCAN DFPT Γ-point phonons, permittivity and Born charges with their ground state (5 atoms, 256 k-points, further k-points of its own for the field's response): 17 s on 4 vCPUs (AMD EPYC).", "pydefect, finite-size charge corrections, 39 runs: 2 to 4 s each on 4 vCPUs, summing to 86 s.", "Its runs, timed or not, include those on the perfect crystal, and any on an element, but not those behind its hull of competing phases."]}}